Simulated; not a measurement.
{"title": "On amorphous SiO₂ with 4.1 F per nm², SiCl(CH₃)₃ hands one Cl to one Si atom, and leaves with one of the surface's halogen atoms", "sort": "barrier of a ligand exchange", "process": "A model of a step in thermal atomic layer etching. Materials and reagents are varied systematically, so this pair needn't be a known or workable etch.", "equation": "F* + SiCl(CH₃)₃ → Cl* + SiF(CH₃)₃", "notation": "A star marks what is bound to the surface. Each gas is the one written molecule, though some would condense or form dimers, as those of Al and Ga do strongly.", "surface": "amorphous SiO₂ with 4.1 F per nm². The reacting atom is one of the top Si atoms, chosen for its bonds to F. It starts with 3 O and 1 F as neighbours, of which 1 F is terminal. Only paths that hand the ligand to that atom were searched.", "series": [{"series": "On fluorides and fluorinated surfaces, SiCl(CH₃)₃ hands one Cl to a metal atom, and leaves with one of the surface's halogen atoms", "what_changes": "the surface", "here": "amorphous SiO₂ with 4.1 F per nm²"}, {"series": "On amorphous SiO₂ with 4.1 F per nm², a reagent hands one Cl to one Si atom, and leaves with one of the surface's halogen atoms", "what_changes": "the reagent", "here": "SiCl(CH₃)₃"}, {"series": "On amorphous SiO₂ with 4.1 F per nm², a compound of Si hands one Cl to one Si atom, and leaves with one of the surface's halogen atoms", "what_changes": "the ligands that stay", "here": "SiCl(CH₃)₃"}, {"series": "On amorphous SiO₂ with 4.1 F per nm², Si(CH₃)₃L hands one L to one Si atom, and leaves with one of the surface's halogen atoms", "what_changes": "the ligand L", "here": "Cl"}], "method": {"slab": "The slab was cut from a glass that the learned potential PET-MAD-S 1.6 quenched from the melt, and that r²SCAN+rVV10 relaxed to zero stress. Its lower part is held, and the cut bonds there are capped with H or OH. That potential chose which silanols to condense, and annealed the top, and r²SCAN+rVV10 then chose among several forms. F took the place of every silanol's OH, and one Si bears two. A search with that potential then led to a lower form of its top, which DFT confirmed and relaxed. For this record DFT relaxed all but the 43 held atoms of the slab's 95 (Si₂₉H₆O₅₄F₆), in a periodic cell of 12.05 by 12.04 Å at 91° (1.45 nm²) that is 27.5 Å high.", "dft": "Plane-wave PAW DFT, with a cutoff of 570 eV (around which the plane waves fade out), the Γ point alone, Gaussian smearing of 0.02 eV and a dipole correction. Each gas is one molecule in a box, at the same cutoff. Structures were converged on r²SCAN+rVV10's own forces, to 0.03 eV/Å unless a doubt says otherwise, by our optimiser, in which a learned potential only chooses the next point. Each energy is then a single point with a search for lower electronic states, magnetic ones included. The values in HSE06-D3(BJ), rev-vdW-DF2, RPBE and ωB97M-V are such single points on r²SCAN+rVV10's structures, and not those methods' own minima or saddles. RPBE has no dispersion term, so can put a state that dispersion binds, as it does a large adsorbed molecule, far too high.", "search": "Paths were searched with the potential PET-MAD (PET-MAD-S 1.6, learned from r²SCAN without spin), with D3(BJ) added. From 1 choice of reacting atoms it relaxed 224 poses with the bonds half made, tried to climb from 32 of them to saddles, and drove the bonds from 20 other starts, and found 29 paths, repeats included. 4 of the lowest paths were then tried in DFT. The record gives one that runs downhill from the gas if there is one, and otherwise the lowest, preferring those without side reactions. Each saddle has a negative curvature in DFT, and was followed down on both sides. A lower path, or another reaction altogether, may exist. Any barrier between the gas and the path's start wasn't searched for in DFT. Where a path's products lie above its saddle, it was ranked mostly by their energy in the potential. The potential also searched for deeper bound states, from about 30 starts in which the ligand had already passed. By the potential, none was deep enough for its rise to the products to exceed the path's largest.", "clusters": "A value “on a cluster” is the slab's in ωB97M-V, plus the named method's less ωB97M-V's on C3H12ClFO3Si2, which is cut from each structure around the reacting atoms, with H on its 3 cut bonds. A gas is its own cluster. Those runs are the DFT code's, all-electron and scalar-relativistic, with the functionals in x2c-TZVPPall with added diffuse functions, and with no counterpoise correction. CCSD(T) is on restricted Hartree–Fock orbitals, with a frozen core and frozen natural orbitals, in x2c-TZVPPall, and MP2 adds the step to x2c-QZVPPall with diffuse functions, without extrapolating. Whatever the cluster leaves out, such as most of a molecule's binding by dispersion, stays the hybrid's. As a test of the cut, the change from r²SCAN+rVV10 to ωB97M-V in the barrier differs by 0.02 eV between cluster and slab, or 1% of that value.", "zero_point_terms": "They are harmonic, from the vibrations of 19 atoms at and around the reacting bonds, with all the others held.", "warnings": "The optimiser's points go through the program's interface for dynamics, which can warn of a trajectory's energy whenever the search jumps to an unrelated structure. A real change of electronic state at a given structure shows against its single point, and is then listed as a doubt."}, "known_errors": ["This sort missed our check against the temperatures at which chlorosilanes begin to exchange Cl for F on fluoride powders, which tests only an order. Over 14 cases, the path's highest point over the free reagent in r²SCAN+rVV10 put 16 of 22 like pairs (73%) in the measured order, where the mark was 75% and chance gives 50%. No other reagent or sort of surface was tested. Si(CH₃)₄, which doesn't react, lay above SiCl₄ on 5 of the 5 fluorides that have both values, where the mark was 5 of 6. No single step's measured barrier was found.", "A search with twice the effort and another seed led DFT to a highest saddle or a product over 0.1 eV lower in 8 of 28 repeated cases (by up to 1.19 eV), and to another sort of outcome in 3. On bare oxides alone, it found a lower one in 4 of 7. A finer k-mesh changed 14 cases' energies by 0.003 eV on average (0.4% of their mean size), and by at most 0.01.", "Molecules and crystals passed our check of the changes between like cases, against measured or tabulated enthalpies, which include the vibrations that these energies lack. r²SCAN+rVV10's mean errors, with their shares of the enthalpies' mean size, were 0.17 eV (5%) for 19 sublimations of halides, 0.10 eV (9%) for 13 gaseous dimers and adducts, 0.31 eV (33%) for 9 gas reactions that each exchange two to four F for Cl (half of it from InF₃ alone) and 0.33 eV (35%) for 4 reactions that form gaseous acetylacetonates. In the first two groups its values mostly lie above the enthalpies. On r²SCAN+rVV10's structures the four shares were 4, 8, 50 and 52% in HSE06-D3(BJ); 11, 10, 39 and 46% in rev-vdW-DF2; 43, 42, 41 and 53% in RPBE; 4, 5, 35 and 24% in ωB97M-V.", "Energies are electronic ones, extrapolated to no smearing, with no zero-point, thermal or entropy terms and no spin–orbit coupling. They hold for this slab and coverage, and the slab's size wasn't varied for this case."], "reacting_bonds": {"site_and_mechanism": "Si goes to a terminal F of the same Si atom", "bonds_to_form": ["Cl97–Si75", "Si96–F90"], "bonds_to_break": ["Si96–Cl97"], "bonds_free_to_break_or_stay": ["F90–Si75"]}, "outcome": "One saddle was found on the path.", "values": [{"quantity": "barrier", "definition": "The energy of the saddle less that of the path's start.", "eV": {"r²SCAN+rVV10": 1.76, "CCSD(T) on a cluster": 1.96, "HSE06-D3(BJ)": 1.84, "rev-vdW-DF2": 1.7, "RPBE": 2.06, "ωB97M-V": 1.76}, "agreement": "The slab's 4 methods with dispersion span 0.14 eV, or 8% of r²SCAN+rVV10's value.", "zero_point_term_to_add_eV": {"r²SCAN+rVV10": -0.01}}, {"quantity": "saddle's energy from the gas", "definition": "The energy of the saddle less that of the reactants apart. It's negative where the saddle lies below the gas's level.", "eV": {"r²SCAN+rVV10": 1.35, "CCSD(T) on a cluster": 1.53, "HSE06-D3(BJ)": 1.35, "rev-vdW-DF2": 1.34, "RPBE": 2.32, "ωB97M-V": 1.32}, "agreement": "The slab's 4 methods with dispersion agree on the sign, and span 0.03 eV, or 2% of r²SCAN+rVV10's value. RPBE, without dispersion, has the same sign as r²SCAN+rVV10.", "zero_point_term_to_add_eV": {"r²SCAN+rVV10": 0.02}}, {"quantity": "reverse barrier", "definition": "The energy of the saddle less that of the path's end.", "eV": {"r²SCAN+rVV10": 1.39, "CCSD(T) on a cluster": 1.57, "HSE06-D3(BJ)": 1.41, "rev-vdW-DF2": 1.21, "RPBE": 0.79, "ωB97M-V": 1.43}, "agreement": "The slab's 4 methods with dispersion span 0.22 eV, or 16% of r²SCAN+rVV10's value.", "zero_point_term_to_add_eV": {"r²SCAN+rVV10": -0.03}}, {"quantity": "largest rise", "definition": "Each method's own largest rise from one state to a later one, between the reactants and the products, among the states that it calculated. In r²SCAN+rVV10 it's from the path's start to the saddle.", "eV": {"r²SCAN+rVV10": 1.76, "CCSD(T) on a cluster": 1.96, "HSE06-D3(BJ)": 1.84, "rev-vdW-DF2": 1.7, "RPBE": 2.32, "ωB97M-V": 1.76}, "agreement": "The slab's 4 methods with dispersion span 0.14 eV, or 8% of r²SCAN+rVV10's value.", "zero_point_term_to_add_eV": {"r²SCAN+rVV10": -0.01}}, {"quantity": "adsorption energy", "definition": "The energy of the path's start less that of the reactants apart. It's negative where the gas binds, before it reacts. Only places near the reacting sites were searched.", "eV": {"r²SCAN+rVV10": -0.41, "CCSD(T) on a cluster": -0.43, "HSE06-D3(BJ)": -0.49, "rev-vdW-DF2": -0.36, "RPBE": 0.26, "ωB97M-V": -0.44}, "agreement": "The slab's 4 methods with dispersion agree on the sign, and span 0.13 eV, or 32% of r²SCAN+rVV10's value. RPBE, without dispersion, has the opposite sign to r²SCAN+rVV10.", "zero_point_term_to_add_eV": {"r²SCAN+rVV10": 0.03}}, {"quantity": "reaction energy", "definition": "The energy of the products apart less that of the reactants apart. It's negative where the step releases energy. The surface after was relaxed from this path's end, and may not be in its lowest form.", "eV": {"r²SCAN+rVV10": 0.18, "CCSD(T) on a cluster": 0.2, "HSE06-D3(BJ)": 0.17, "rev-vdW-DF2": 0.16, "RPBE": 0.18, "ωB97M-V": 0.16}, "agreement": "The slab's 4 methods with dispersion agree on the sign, and span 0.02 eV, or 11% of r²SCAN+rVV10's value. RPBE, without dispersion, has the same sign as r²SCAN+rVV10.", "zero_point_term_to_add_eV": {"r²SCAN+rVV10": -0.01}}, {"quantity": "reaction energy before anything leaves", "definition": "The energy of the path's end less that of the reactants apart.", "eV": {"r²SCAN+rVV10": -0.04, "CCSD(T) on a cluster": -0.04, "HSE06-D3(BJ)": -0.06, "rev-vdW-DF2": 0.14, "RPBE": 1.53, "ωB97M-V": -0.11}, "agreement": "The slab's 4 methods with dispersion disagree on the sign, and span 0.25 eV. RPBE, without dispersion, has the opposite sign to r²SCAN+rVV10.", "zero_point_term_to_add_eV": {"r²SCAN+rVV10": 0.06}}, {"quantity": "desorption energy of what leaves", "definition": "The energy of the products apart less that of the path's end. It includes the surface's relaxation afterwards, and no barrier to it was searched for.", "eV": {"r²SCAN+rVV10": 0.22, "CCSD(T) on a cluster": 0.24, "HSE06-D3(BJ)": 0.23, "rev-vdW-DF2": 0.03, "RPBE": -1.35, "ωB97M-V": 0.28}, "agreement": "The slab's 4 methods with dispersion agree on the sign, and span 0.25 eV, or 114% of r²SCAN+rVV10's value. RPBE, without dispersion, has the opposite sign to r²SCAN+rVV10.", "zero_point_term_to_add_eV": {"r²SCAN+rVV10": -0.07}}], "rate_constants": {"about": "log₁₀ of rates in s⁻¹ over one saddle at one site, by harmonic transition-state theory. Each takes its method's energies, and r²SCAN+rVV10's quantum vibrations of the atoms that the zero-point terms cover, with those under 50 cm⁻¹ raised to that. The spread is that of the methods with dispersion. It isn't the whole error, since tunnelling, other paths, anharmonic motion and the other atoms' entropy are left out. None is given where a barrier is too low for the theory, or from a molecule that the method binds by under 3kT. They haven't been checked against measurements, and aren't rates of growth or etching.", "tables": [{"of": "From the gas over the saddle. It's for a free site and an ideal gas at 1 Torr, and holds while adsorbed molecules mostly desorb again. None is given where they would mostly fill the site.", "rates": [{"celsius": 150, "log10_per_second": {"r²SCAN+rVV10": -16.7, "CCSD(T) on a cluster": -18.9, "HSE06-D3(BJ)": -16.7, "rev-vdW-DF2": -16.6, "RPBE": -28.3, "ωB97M-V": -16.4}, "spread_in_decades": 2.5}, {"celsius": 250, "log10_per_second": {"r²SCAN+rVV10": -13.5, "CCSD(T) on a cluster": -15.3, "HSE06-D3(BJ)": -13.5, "rev-vdW-DF2": -13.4, "RPBE": -22.9, "ωB97M-V": -13.2}, "spread_in_decades": 2.1}, {"celsius": 350, "log10_per_second": {"r²SCAN+rVV10": -11.3, "CCSD(T) on a cluster": -12.8, "HSE06-D3(BJ)": -11.3, "rev-vdW-DF2": -11.2, "RPBE": -19.1, "ωB97M-V": -11.0}, "spread_in_decades": 1.8}]}, {"of": "From the path's start over the saddle. The molecule can desorb instead, so this doesn't rank gases by how readily they react.", "rates": [{"celsius": 150, "log10_per_second": {"r²SCAN+rVV10": -9.5, "CCSD(T) on a cluster": -11.8, "HSE06-D3(BJ)": -10.4, "rev-vdW-DF2": -8.7, "RPBE": null, "ωB97M-V": -9.4}, "spread_in_decades": 3.1}, {"celsius": 250, "log10_per_second": {"r²SCAN+rVV10": -5.5, "CCSD(T) on a cluster": -7.4, "HSE06-D3(BJ)": -6.3, "rev-vdW-DF2": -4.9, "RPBE": null, "ωB97M-V": -5.5}, "spread_in_decades": 2.5}, {"celsius": 350, "log10_per_second": {"r²SCAN+rVV10": -2.8, "CCSD(T) on a cluster": -4.4, "HSE06-D3(BJ)": -3.4, "rev-vdW-DF2": -2.3, "RPBE": null, "ωB97M-V": -2.8}, "spread_in_decades": 2.1}]}, {"of": "Backwards from the path's end over the saddle. The molecule can desorb instead, so this doesn't rank gases by how readily they react.", "rates": [{"celsius": 150, "log10_per_second": {"r²SCAN+rVV10": -3.9, "CCSD(T) on a cluster": -6.0, "HSE06-D3(BJ)": -4.0, "rev-vdW-DF2": null, "RPBE": null, "ωB97M-V": -4.3}}, {"celsius": 250, "log10_per_second": {"r²SCAN+rVV10": -0.8, "CCSD(T) on a cluster": -2.5, "HSE06-D3(BJ)": -0.9, "rev-vdW-DF2": null, "RPBE": null, "ωB97M-V": -1.1}}, {"celsius": 350, "log10_per_second": {"r²SCAN+rVV10": null, "CCSD(T) on a cluster": -0.1, "HSE06-D3(BJ)": null, "rev-vdW-DF2": null, "RPBE": null, "ωB97M-V": 1.0}}]}]}, "states": {"about": "All of these are r²SCAN+rVV10's, unless a key names another method. An atom's number is its place in the cell, and a bonded neighbour is any atom within about 1.3 times the sum of the covalent radii, which at a saddle can be a mere contact. Energies count from the surface before the step, with any arriving gas far away. An imaginary wavenumber is from DFT's curvature along a direction that the optimiser's model gave, so its size is a lower limit. A slab's gap and edges are those of the whole thin slab at its k-points, surface states and underside included, so they aren't the material's own. Where a molecule has no bound empty level, its LUMO is a state of its box. The dipole is the whole cell's, and is positive where its positive end is on top.", "in_order": [{"state": "the surface before the step", "is": "a minimum", "lengths_Å": {"F90–Si75": 1.56}, "bonded_neighbours_Å": {"Si75": "F90 1.56, O89 1.61, O80 1.61, O73 1.61", "F90": "Si75 1.56"}, "bader_charges_e": {"Si75": 3.37, "F90": -0.85}, "gap_eV": {"r²SCAN+rVV10": 6.57, "HSE06-D3(BJ)": 7.71}, "band_edges_from_the_vacuum_eV": {"r²SCAN+rVV10": {"highest_filled": -9.01, "lowest_empty": -2.44}, "HSE06-D3(BJ)": {"highest_filled": -9.99, "lowest_empty": -2.28}}, "dipole_e_Å": -1.03}, {"state": "the arriving gas", "is": "a molecule of SiC₃H₉Cl", "lengths_Å": {"Si96–Cl97": 2.08}, "bonded_neighbours_Å": {"Si96": "C102 1.86, C98 1.86, C106 1.86, Cl97 2.08", "Cl97": "Si96 2.08"}, "bader_charges_e": {"Si96": 2.96, "Cl97": -0.81}, "homo_lumo_gap_eV": {"r²SCAN+rVV10": 7.08, "HSE06-D3(BJ)": 7.34}}, {"state": "the path's start", "is": "a minimum", "energy_eV": -0.41, "lengths_Å": {"Cl97–Si75": 3.75, "Si96–F90": 4.01, "Si96–Cl97": 2.09, "F90–Si75": 1.57}, "bonded_neighbours_Å": {"Si75": "F90 1.57, O89 1.61, O80 1.61, O73 1.62", "F90": "Si75 1.57", "Si96": "C106 1.86, C102 1.86, C98 1.86, Cl97 2.09", "Cl97": "Si96 2.09"}, "bader_charges_e": {"Si75": 3.37, "F90": -0.86, "Si96": 2.95, "Cl97": -0.79, "sum over the atoms from the gas": 0.03}, "gap_eV": {"r²SCAN+rVV10": 5.19, "HSE06-D3(BJ)": 5.98}, "dipole_e_Å": -0.8}, {"state": "the saddle", "is": "a saddle", "energy_eV": 1.35, "lengths_Å": {"Cl97–Si75": 2.16, "Si96–F90": 2.05, "Si96–Cl97": 2.52, "F90–Si75": 1.82}, "angles_deg": {"Si96–Cl97–Si75": 92, "F90–Si75–Cl97": 78, "Cl97–Si96–F90": 67, "Si75–F90–Si96": 121}, "imaginary_wavenumber_per_cm": 158, "bonded_neighbours_Å": {"Si75": "O89 1.63, O73 1.64, O80 1.67, F90 1.82, Cl97 2.16", "F90": "Si75 1.82, Si96 2.05", "Si96": "C102 1.85, C98 1.85, C106 1.87, F90 2.05, Cl97 2.52", "Cl97": "Si75 2.16, Si96 2.52"}, "bader_charges_e": {"Si75": 3.32, "F90": -0.89, "Si96": 2.91, "Cl97": -0.74}, "gap_eV": {"r²SCAN+rVV10": 5.73, "HSE06-D3(BJ)": 6.55}, "dipole_e_Å": -0.58}, {"state": "the path's end", "is": "a minimum", "energy_eV": -0.04, "lengths_Å": {"Cl97–Si75": 2.01, "Si96–F90": 1.63, "Si96–Cl97": 3.73, "F90–Si75": 2.75}, "bonded_neighbours_Å": {"Si75": "O73 1.62, O80 1.62, O89 1.62, Cl97 2.01", "F90": "Si96 1.63", "Si96": "F90 1.63, C102 1.85, C106 1.85, C98 1.86", "Cl97": "Si75 2.01"}, "bader_charges_e": {"Si75": 3.3, "F90": -0.89, "Si96": 3.05, "Cl97": -0.77}, "gap_eV": {"r²SCAN+rVV10": 5.56, "HSE06-D3(BJ)": 6.38}, "dipole_e_Å": -0.87}, {"state": "the surface after the step", "is": "a minimum", "lengths_Å": {"Cl97–Si75": 2.01}, "bonded_neighbours_Å": {"Si75": "O89 1.61, O80 1.62, O73 1.62, Cl97 2.01", "Cl97": "Si75 2.01"}, "bader_charges_e": {"Si75": 3.3, "Cl97": -0.77}, "gap_eV": {"r²SCAN+rVV10": 6.57, "HSE06-D3(BJ)": 7.49}, "band_edges_from_the_vacuum_eV": {"r²SCAN+rVV10": {"highest_filled": -8.93, "lowest_empty": -2.36}, "HSE06-D3(BJ)": {"highest_filled": -9.68, "lowest_empty": -2.19}}, "dipole_e_Å": -0.96}, {"state": "the leaving gas", "is": "a molecule of SiC₃H₉F", "lengths_Å": {"Si96–F90": 1.61}, "bonded_neighbours_Å": {"F90": "Si96 1.61", "Si96": "F90 1.61, C98 1.86, C106 1.86, C102 1.86"}, "bader_charges_e": {"F90": -0.88, "Si96": 3.06}, "homo_lumo_gap_eV": {"r²SCAN+rVV10": 7.31, "HSE06-D3(BJ)": 7.62}}]}, "structures": {"about": "Positions in Å of the reacting groups and the atoms that hold them, with the vacuum along +z. The minima and saddles are r²SCAN+rVV10's. The slab is periodic in its plane, so two bonded atoms may be printed a cell apart.", "the path's start": "O73 2.71 8.70 15.10; Si75 1.76 7.46 15.52; O80 0.31 8.01 15.95; O89 1.62 6.41 14.31; F90 2.42 6.75 16.75; Si96 1.90 2.79 17.16; Cl97 0.43 4.07 16.42; C98 2.23 1.54 15.82; H99 2.58 2.04 14.92; H100 3.00 0.83 16.14; H101 1.32 0.98 15.57; C102 3.43 3.79 17.51; H103 3.79 4.28 16.61; H104 3.24 4.56 18.26; H105 4.22 3.13 17.89; C106 1.20 2.00 18.69; H107 1.91 1.29 19.12; H108 0.96 2.75 19.44; H109 0.28 1.46 18.45", "the saddle": "O73 2.75 8.67 15.17; Si75 1.91 7.30 15.49; O80 0.48 8.02 15.96; O89 1.29 6.41 14.28; F90 3.46 6.37 15.29; Si96 3.95 4.85 16.58; Cl97 2.08 6.31 17.41; C98 3.49 3.71 15.20; H99 3.96 3.99 14.25; H100 3.78 2.69 15.46; H101 2.41 3.71 15.04; C102 5.63 5.63 16.67; H103 6.03 5.86 15.69; H104 5.58 6.56 17.24; H105 6.31 4.95 17.19; C106 3.68 3.90 18.17; H107 4.42 3.09 18.17; H108 3.85 4.51 19.06; H109 2.69 3.46 18.22", "the path's end": "O73 2.69 8.64 15.15; Si75 1.65 7.48 15.58; O80 0.22 8.17 15.93; O89 1.39 6.43 14.37; F90 4.06 6.31 15.02; Si96 4.90 4.96 15.41; Cl97 2.15 6.60 17.31; C98 4.26 3.81 14.10; H99 4.58 4.10 13.10; H100 4.49 2.76 14.26; H101 3.17 3.90 14.14; C102 6.65 5.56 15.36; H103 6.92 5.87 14.35; H104 6.72 6.44 16.00; H105 7.38 4.83 15.70; C106 4.44 4.34 17.10; H107 5.07 3.48 17.33; H108 4.62 5.09 17.87; H109 3.40 4.03 17.15"}, "notes_on_the_results": {"doubts": ["This is one patch of 1.5 nm² of one glass, whose sites differ from each other and from other patches'. It has strained small rings, and hollows about 5 Å deep. Its highest filled level lies at its back."]}, "run_times": ["search for a molecule's low forms with the learned potential OrbMol-v2, 2 runs (14 atoms): 22 to 32 s each on 8 vCPUs (AMD EPYC).", "search for the step's paths with the learned potential PET-MAD and D3(BJ) (109 atoms): 2,119 s on 16 vCPUs (Intel Xeon).", "r²SCAN+rVV10 relaxation, with the learned potential PET-MAD choosing the steps, 8 runs (95 to 109 atoms): 51 to 402 s each on 16 vCPUs (AMD EPYC, Intel Xeon).", "r²SCAN+rVV10 single point, with a search for lower electronic states, 11 runs (95 to 109 atoms): 45 to 114 s each on 16 vCPUs (AMD EPYC, AMD EPYC 9755, Intel Xeon).", "r²SCAN+rVV10 relaxation of a molecule in the DFT code, with the learned potential PET-MAD choosing the steps, 3 runs (14 atoms): 24 to 39 s each on 8 vCPUs (AMD EPYC, Intel Xeon).", "r²SCAN+rVV10 single point of a molecule in the DFT code, with a search for lower electronic states, 5 runs (14 atoms): 28 to 88 s each on 8 vCPUs (AMD EPYC, AMD EPYC 9755, Intel Xeon).", "r²SCAN+rVV10 search for saddles and their ends in the DFT code, with the learned potential PET-MAD choosing the steps (109 atoms): 2,652 s on 16 vCPUs (Intel Xeon).", "rev-vdW-DF2 single point of a molecule in the DFT code, with a search for lower electronic states, 4 runs (14 atoms): 30 to 85 s each on 8 vCPUs (AMD EPYC, Intel Xeon).", "RPBE single point of a molecule in the DFT code, with a search for lower electronic states, 4 runs (14 atoms): 9 to 30 s each on 8 vCPUs (AMD EPYC).", "HSE06-D3(BJ) single point of a molecule in the DFT code, with a search for lower electronic states, 4 runs (14 atoms): 38 to 64 s each on 8 vCPUs (AMD EPYC).", "ωB97M-V single point of a molecule in the DFT code, with a search for lower electronic states, 2 runs (14 atoms): 158 to 276 s each on 8 vCPUs (AMD EPYC, Intel Xeon).", "rev-vdW-DF2 single point, with a search for lower electronic states, 3 runs (95 atoms): 32 to 65 s each on 16 vCPUs (AMD EPYC).", "RPBE single point, with a search for lower electronic states, 3 runs (95 atoms): 28 to 64 s each on 16 vCPUs (AMD EPYC, Intel Xeon).", "HSE06-D3(BJ) single point, with a search for lower electronic states, 2 runs (95 atoms): 13 s each on one H200.", "ωB97M-V single point, with a search for lower electronic states, 2 runs (95 atoms): 22 to 24 s each on one H200.", "rev-vdW-DF2 single points on 4 structures in the DFT code, with a search for lower electronic states (109 atoms): 271 s on 16 vCPUs (Intel Xeon).", "RPBE single points on 4 structures in the DFT code, with a search for lower electronic states (109 atoms): 157 s on 16 vCPUs (Intel Xeon 6975P-C).", "HSE06-D3(BJ) single points on 4 structures in the DFT code, with a search for lower electronic states (109 atoms): 70 s on one H100.", "ωB97M-V single points on 4 structures in the DFT code, with a search for lower electronic states (109 atoms): 107 s on one H100.", "r²SCAN+rVV10 force constants by finite differences in the DFT code, 5 runs (95 to 109 atoms): 213 to 2,038 s each on 16 vCPUs (AMD EPYC, Intel Xeon, Intel Xeon 6975P-C).", "r²SCAN+rVV10 force constants by finite differences in the DFT code, 2 runs (14 atoms): 357 to 523 s each on 8 vCPUs (AMD EPYC, AMD EPYC 9755).", "search for bound states with the learned potential PET-MAD and D3(BJ) (109 atoms): 388 s on 16 vCPUs (AMD EPYC).", "search for low forms with the learned potential PET-MAD and D3(BJ) (95 atoms): 920 s on 16 vCPUs (Intel Xeon).", "HSE06-D3(BJ) single point, with a search for lower electronic states (95 atoms): 477 s on 16 vCPUs (Intel Xeon).", "ωB97M-V single point, with a search for lower electronic states (95 atoms): 462 s on 16 vCPUs (AMD EPYC).", "r²SCAN+rVV10 relaxation of a molecule in the DFT code, with the learned potential OrbMol-v2 choosing the steps, 2 runs (14 atoms): 19 to 33 s each on 16 vCPUs (AMD EPYC).", "a run of the DFT code that needed more memory, 2 runs (14 atoms): 55 to 87 s each on 8 vCPUs (AMD EPYC).", "ωB97M-V single point of a molecule in the DFT code, with a search for lower electronic states, 2 runs (14 atoms): 18 to 19 s each on one H200.", "single points of a molecule or a capped cluster in HSE06-D3(BJ), ωB97M-V, r²SCAN+rVV10, in a triple-zeta basis, in the DFT code, 7 runs (8 to 22 atoms): 7 to 51 s each on 8 vCPUs (AMD EPYC, Intel Xeon).", "CCSD(T) of a molecule or a capped cluster in a triple-zeta basis, with MP2 in a quadruple-zeta one, in the DFT code, 4 runs (8 to 14 atoms): 15 to 138 s each on 8 vCPUs (AMD EPYC, Intel Xeon).", "CCSD(T) of a molecule or a capped cluster in a triple-zeta basis, with MP2 in a quadruple-zeta one, in the DFT code, 3 runs (22 atoms): 52 to 144 s each on 32 vCPUs (AMD EPYC, Intel Xeon)."]}